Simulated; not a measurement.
{"material": "amorphous Si₅₂Al₄₈ oxynitride with 20% N", "nominal_atomic_percent": {"Al": 18.46, "N": 12.31, "O": 49.23, "Si": 20.0}, "how_its_cells_were_made": "The learned potential PET-MAD-S 1.6 cooled 6 melts of about 98 atoms (starting temperature 3900 to 4300 K) at 85 to 95 K/ps, with its pressure corrected to DFT's, to 45% of their starting temperature, and then to 300 K in a few ps. VASP, in r²SCAN+rVV10 without spin, then relaxed each glass's atoms and volume at 0 K. Springs kept the hot anions from pairing. So fast a quench leaves more disorder than a real glass has, and the composition may really crystallise or unmix.", "cell": "Number 1 of 6. One cell's values scatter about the glass's.", "atoms_in_the_cell": {"Al": 18, "N": 12, "O": 49, "Si": 20}, "structure": {"method": "A learned potential's quench, last relaxed in r²SCAN+rVV10 by our DFT code.", "cubic_cell_side_angstrom": 10.641, "positions_angstrom": {"Al": [[4.04, 9.66, 4.78], [1.58, 4.03, 0.94], [5.37, 7.8, 0.86], [2.09, 5.83, 7.48], [9.88, 3.14, 0.52], [3.23, 6.88, 5.06], [2.98, 3.02, 6.38], [6.19, 7.91, 5.88], [5.42, 3.09, 8.29], [8.2, 1.08, 1.77], [3.05, 6.77, 10.22], [10.57, 6.05, 10.14], [10.17, 0.98, 7.48], [9.38, 9.02, 2.43], [8.34, 2.73, 7.19], [7.42, 6.34, 3.19], [4.62, 4.57, 0.07], [7.3, 10.4, 7.3]], "N": [[10.07, 2.8, 7.76], [7.19, 7.95, 4.16], [1.1, 0.59, 3.79], [8.72, 5.04, 3.4], [3.23, 0.25, 5.79], [8.85, 7.22, 1.94], [4.86, 4.12, 1.94], [9.45, 9.2, 0.31], [5.85, 3.99, 6.71], [5.3, 9.27, 2.04], [10.55, 4.95, 1.07], [9.89, 1.66, 1.67]], "O": [[10.11, 2.71, 4.05], [2.54, 8.86, 4.05], [10.5, 4.82, 5.44], [3.71, 8.45, 10.57], [7.83, 0.87, 10.61], [5.54, 2.98, 10.18], [2.78, 4.95, 0.12], [6.18, 2.72, 4.0], [7.83, 10.14, 2.54], [3.3, 10.17, 8.37], [3.51, 6.17, 3.49], [4.49, 8.09, 5.45], [3.72, 5.77, 6.49], [10.05, 0.37, 9.11], [4.19, 0.28, 0.01], [8.46, 0.96, 6.81], [2.8, 10.3, 1.96], [4.71, 6.34, 0.15], [5.59, 10.61, 7.17], [5.85, 5.24, 4.28], [4.68, 1.35, 2.37], [6.12, 6.73, 7.12], [7.66, 8.96, 6.31], [0.54, 0.01, 6.48], [9.54, 7.21, 5.66], [6.91, 2.29, 1.56], [9.6, 9.27, 4.15], [2.08, 3.99, 7.65], [1.58, 9.92, 10.28], [4.03, 2.06, 7.64], [8.35, 3.49, 10.46], [3.94, 3.47, 5.01], [5.91, 6.58, 2.27], [0.36, 6.5, 3.45], [1.01, 7.38, 0.09], [0.42, 5.36, 8.6], [1.54, 2.9, 2.24], [0.57, 9.13, 2.06], [1.56, 6.67, 5.84], [9.01, 6.7, 9.85], [6.92, 8.09, 0.16], [7.09, 2.38, 8.54], [5.72, 10.17, 4.44], [8.19, 3.57, 5.68], [0.77, 3.2, 10.08], [1.56, 2.29, 5.8], [7.74, 9.71, 8.81], [2.64, 6.95, 8.6], [4.79, 4.78, 8.77]], "Si": [[6.47, 9.38, 3.26], [5.58, 2.68, 2.48], [9.87, 5.84, 2.41], [4.86, 5.49, 2.94], [4.06, 0.42, 7.25], [0.6, 3.71, 8.45], [1.74, 9.85, 3.06], [3.19, 9.86, 9.93], [8.79, 10.36, 9.79], [0.39, 1.96, 2.94], [0.15, 6.34, 5.07], [5.54, 3.76, 5.08], [8.42, 7.68, 0.29], [1.58, 0.73, 5.48], [9.32, 3.98, 4.64], [0.56, 8.93, 0.36], [5.16, 5.45, 7.29], [7.13, 2.46, 10.28], [4.34, 10.62, 1.61], [8.64, 8.43, 5.1]]}}, "density": {"method": "The volume that VASP's r²SCAN+rVV10 gave after the learned potential's quench.", "known_error": "It was 4% from the measured density (root mean square) in 45 oxide glasses and dense films.", "g_per_cm3": 2.76}, "thermal_conductivity": {"method": "Calculated by the harmonic theory of Allen and Feldman, in r²SCAN+rVV10 without spin, by our plane-wave PAW DFT code. That relaxed the cell's atoms again at its volume, to 0.003 eV/Å, and found its force constants by perturbation theory, at 500 eV and Γ. They were interpolated to 4×4×4 wavevectors, with the long-ranged forces of the Born charges. A mode's diffusivity sums its couplings to the others by the heat flux, and we gave that sum's delta function a Gaussian's standard deviation of 1.6 meV, which is four spacings of the lower half of the modes. The modes have Bose–Einstein statistics, and the structure is frozen at every temperature. Anharmonicity, the long free paths of sound waves, any electrons' heat and a film's interfaces are left out.", "known_error": "It usually reads low, and it failed its check on films. For about 55 bulk oxide glasses at room temperature, it gave a median 0.8 of the measured value, and 0.65 to 1.1 for eight in ten. About a quarter of those were measured as diffusivities, which we multiplied by our own heat capacities. For 19 oxide and nitride films the median was 0.8 too, but that range was 0.5 to 1.6, and it predicted the changes between one laboratory's films no better than assuming none. In–Zn and In–Ga–Zn oxides read 0.45 to 0.75, and no oxide of Hf or Zr could be checked. Other temperatures are nearly unchecked, and the cold values can be much lower still, as Si₃N₄'s was at 100 K.", "at_300_k_w_per_m_k": 1.07, "along_x_y_and_z_at_300_k_w_per_m_k": [1.1, 1.03, 1.07], "by_temperature_w_per_m_k": {"100 K": 0.446, "150 K": 0.676, "200 K": 0.848, "250 K": 0.975, "300 K": 1.07, "400 K": 1.2, "500 K": 1.28, "600 K": 1.32}}, "dielectric_response": {"method": "Perturbation theory in r²SCAN+rVV10 by our DFT code, on a shifted 2×2×2 mesh, with the ions' part from the harmonic modes at Γ. One soft mode can dominate that part in a cell.", "known_error": "These weren't themselves checked against measurements. In 356 oxide cells both constants were a median 2% above those of a method in VASP, whose static constant erred by about 25% against measured oxides. That one was 1.6 to 1.8 times too high for five of nine films with much La or Zr, and only 0.4 to 0.6 of the four highest measured constants, those of Nb₂O₅, SrTa₂O₆, LaLuO₃ and a bismuth borate.", "electronic_dielectric_constant": 2.75, "static_dielectric_constant": 6.75, "mean_born_charges_e": {"Al": 2.74, "N": -2.1, "O": -1.77, "Si": 3.13}}, "run_times": ["r²SCAN+rVV10 relaxation, perturbation theory with a field and Allen–Feldman sums in our DFT code (99 atoms): 401 s on 16 vCPUs (AMD EPYC)."]}